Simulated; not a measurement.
{"property": "adsorption energy", "adsorbate": "CF2", "adsorbate_name": "difluorocarbene", "adsorbate_formula": "CF2", "surface": "bare Cu₂O(111)", "series": ["Adsorption of CF2 on bare oxides, changing the oxide"], "definition": "The energy of the slab with one adsorbate, less those of the relaxed clean slab and the free adsorbate, so that a negative one means binding. It has no zero-point, thermal or spin–orbit term.", "method": "Plane-wave PAW DFT, with a dipole correction and Gaussian smearing of 0.01 eV, extrapolated to none. r²SCAN+rVV10 relaxed the slabs at a cutoff of 570 eV with the Γ point. rev-vdW-DF2, RPBE-D3, HSE06-D3 and ωB97M-V are self-consistent single points on those structures, at 510 eV (570 for ωB97M-V). D3 is the dftd3 library's, with zero damping for RPBE and Becke–Johnson damping for HSE06. The free adsorbate is in a box, at Γ. The DFT code's cutoffs are the middle of a smooth edge, and its single points have its search for lower electronic states. The slab's runs have no spin, and that with the adsorbate was tested for a magnetic state.", "slab": "The slab was cut from the bulk crystal, with 4 trilayers, of which the lowest 2 are held. Its back is bare and relaxed. Its cell has 32 O and 64 Cu, and one adsorbate on one side, which is 0.81 per nm².", "search": "The learned potential PET-MAD with D3 proposed poses from 80 starts and 24 further moves, and a second search proposed other sites for a product. DFT took a few steps in 13 trials, and went on to relax 5. The search was for the whole molecule, and didn't look for its reactions, whose products may lie much lower. Starts were put in contact, so a barrier may lie between the gas and a structure here.", "known_errors": "Against 25 measured energies of small molecules on bare MgO, TiO₂ and ZnO, r²SCAN+rVV10 passed our check. It missed them by 0.12 eV on average (20% of their mean), always binding too strongly, and changes between like cases by 0.08 eV (23%). The other methods' errors in the energies were 9% in rev-vdW-DF2, 17% in RPBE-D3, 24% in HSE06-D3 and 19% in ωB97M-V. None of those adsorbates had F, so this case counts as unchecked. In 76 adsorptions of molecules on silicon and, less often, its oxide and nitride, mostly weak ones, the mean differences from our values corrected to CCSD(T) were 8% (0.05 eV) for r²SCAN+rVV10, 10% for rev-vdW-DF2, 12% for ωB97M-V, 15% for RPBE-D3 and 17% for HSE06-D3. In 70 random cases, two searches that were at least as thorough as this one differed by over 0.05 eV in five (by up to 1.2 eV, or about 50%), and in a sixth only one of them found a minimum with the molecule whole. So a lower structure is missed in a few per cent or more. In 25 cases, 1.3 to 2 times the area moved the energy by 0.02 eV on average (1%), and 0.19 at most. In 27 cases on nine crystalline faces, a slab half as thick again moved it by 0.01 eV on average (1%) and 0.08 at most, but on rutile TiO₂(110) the thickness moved it by up to 0.3 eV (12%).", "notes": ["This is the stoichiometric face, whose singly bonded Cu have sunk sideways, 1.6 Å from their sites, and move easily. A face without them may be more stable, and wasn't tried.", "Relaxed again without the adsorbate, the slab ended 0.12 eV below its first form in r²SCAN+rVV10, and the energies count from that lower one. The search was then made again on the lowered slab, and its counts are of that second one."], "adsorption_energy_eV": {"r²SCAN+rVV10": -2.15, "rev-vdW-DF2": -1.84, "RPBE-D3": -1.63, "HSE06-D3": -1.58, "ωB97M-V": -1.32}, "agreement": "The 5 functionals agree on the sign. They span 0.83 eV, or 39% of r²SCAN+rVV10's value.", "lower_product_from_another_start": {"about": "So in r²SCAN+rVV10 the whole adsorbate is at best metastable. The barrier to this wasn't calculated and may be high, and other products may lie lower.", "binding": "It is split into CF (bonded to the surface's Cu and O) and F (bonded to the surface's Cu). Within the adsorbate 1 C–F bond opened. Within the slab 1 Cu–O bond opened and 1 Cu–O bond formed.", "energy_from_the_same_zero_eV": {"r²SCAN+rVV10": -3.14, "rev-vdW-DF2": -2.79, "RPBE-D3": -2.62, "HSE06-D3": -3.0, "ωB97M-V": -3.04}}, "in_r²SCAN+rVV10": {"geometry": {"about": "A bond here is a distance within 0.4 Å of the sum of two covalent radii, or 0.3 Å with H.", "binding": "Its C is bonded to 2 Cu of the surface. Within the slab 1 Cu–O bond formed.", "bonds_to_the_surface": {"adsorbate C (which had bonds to 2 F) to surface Cu (which had bonds to 1 O)": {"ang": [1.88], "bond_index_ICOBI": [0.55]}, "adsorbate C (which had bonds to 2 F) to surface Cu (which had bonds to 2 O)": {"ang": [1.95], "bond_index_ICOBI": [0.52]}}, "height_of_its_lowest_C_over_the_outermost_O_ang": 1.17, "its_most_changed_bonds_free_and_adsorbed_ang": {"C–F": [[1.305, 1.336], [1.305, 1.329]]}, "angles_free_and_adsorbed_deg": {"at its bonded C": [[104.5], [105.9]]}, "largest_move_in_the_slab_but_for_H_ang": {"Cu": 1.14}, "shortest_distance_to_its_periodic_images_ang": 10.14}, "parts_of_the_energy_eV": {"straining_the_slab": 0.83, "straining_the_adsorbate": 0.04, "joining_the_two_in_those_shapes": -3.02}, "rVV10's_term_within_the_whole_eV": -0.19, "bader_charges_e": {"net_on_the_adsorbate's_atoms": -0.3, "at_its_closest_bonds_before_and_after": {"surface Cu (which had bonds to 1 O)": [0.33, 0.5], "adsorbate C (which had bonds to 2 F)": [1.37, 1.03], "surface Cu (which had bonds to 2 O)": [0.62, 0.66]}}, "dipole_of_the_free_adsorbate_debye": 0.68, "shift_of_the_vacuum_level_on_adsorption_eV": 0.0, "vibrations": {"about": "Harmonic and unscaled. The slab is fixed but for atoms bonded to the adsorbate (unless 6.5 or more times as heavy as their partner), so some modes are partly the slab's. The zero-point change is with all of it fixed. The adsorbed list has only modes with over 12% of their kinetic energy on the adsorbate. Modes against the surface are rough, and those under 100 cm⁻¹ aren't listed.", "free_per_cm": [1214, 1086, 669], "adsorbed_per_cm": [1128, 1067, 638, 509, 351, 266, 255, 211, 166, 153, 131], "change_of_zero_point_energy_on_adsorption_eV": 0.07}, "other_relaxed_structures": [{"binding": "Its C is bonded to 2 Cu of the surface.", "closest_bonds": ["adsorbate C (which had bonds to 2 F) to surface Cu (which had bonds to 1 O), 1.82 Å", "adsorbate C (which had bonds to 2 F) to surface Cu (which had bonds to 2 O), 2.37 Å"], "energy_from_the_same_zero_eV": -2.15}], "structure": {"about": "In Å, from the slab's nearest atom, with z along the outward normal.", "cell_ang": [[11.965, 0.0, 0.0], [-5.982, 10.362, 0.0], [0.0, 0.0, 26.0]], "adsorbate": ["C 0.50 -0.54 1.72", "F -0.38 -0.98 2.62", "F 1.41 0.15 2.41"], "nearest_atoms_of_the_slab": ["Cu 0.00 0.00 0.00", "Cu 1.13 -2.00 0.59", "Cu 1.86 1.96 0.08", "Cu 3.38 -0.89 0.02", "Cu -1.35 -2.63 -0.17", "O -2.81 -1.74 0.40", "O 3.04 -2.59 0.72", "O 0.50 2.98 0.67", "O 3.31 0.92 -0.40", "O 0.23 -0.04 -1.88", "O 0.27 -3.54 -0.35", "Cu -1.04 2.31 0.01", "Cu -2.73 -0.02 -0.12"]}}, "orbital_levels_from_the_vacuum_eV": {"about": "A thin slab's edges differ from a thick crystal's, and may be those of either face. An empty level within 1.2 eV of the vacuum is left out.", "r²SCAN+rVV10": {"free_adsorbate": {"highest_filled": -7.59, "lowest_empty": -3.33}, "clean_slab_on_the_mesh": {"highest_filled": -5.03, "lowest_empty": -4.17}, "with_the_adsorbate_on_the_mesh": {"highest_filled": -5.02, "lowest_empty": -4.62, "shares_of_those_on_the_adsorbate": [0.0, 0.34]}}, "HSE06": {"free_adsorbate": {"highest_filled": -8.5, "lowest_empty": -2.8}, "clean_slab_on_the_mesh": {"highest_filled": -5.62, "lowest_empty": -3.61}, "with_the_adsorbate_on_the_mesh": {"highest_filled": -5.49, "lowest_empty": -4.44, "shares_of_those_on_the_adsorbate": [0.0, 0.42]}}}, "runs_below": "They are those on the slab with its adsorbate, and any that ran out of memory. The references' had like inputs, and are left out with their warnings. The first steps were stopped after six on purpose, which the DFT code can call a failure.", "run_times": ["search for poses with the learned potential PET-MAD-S 1.6.0 and D3, 2 runs (99 atoms): 496 to 550 s each on 16 vCPUs (AMD EPYC, Intel Xeon).", "r²SCAN+rVV10 first steps from several poses in the DFT code, 8 runs (99 atoms): 156 to 312 s each on 8 vCPUs (AMD EPYC).", "r²SCAN+rVV10 relaxation, 10 runs (99 atoms): 30 to 122 s each on 8 vCPUs (AMD EPYC, Intel Xeon).", "relaxations with a learned potential, and not DFT, 2 runs (99 atoms): 11 to 49 s each on one shared H100.", "r²SCAN+rVV10 forces at displaced structures, for vibrations, in the DFT code, 2 runs (99 atoms): 612 to 753 s each on 8 vCPUs (AMD EPYC).", "r²SCAN+rVV10 single point, 6 runs (99 atoms): 337 to 485 s each on 8 vCPUs (AMD EPYC, Intel Xeon).", "rev-vdW-DF2 and RPBE single points, 2 runs (99 atoms): 38 to 48 s each on 8 vCPUs (AMD EPYC).", "HSE06 single point, 2 runs (99 atoms): 485 to 512 s each on 8 vCPUs (AMD EPYC).", "ωB97M-V single point, 2 runs (99 atoms): 2,106 to 2,237 s each on 8 vCPUs (AMD EPYC)."]}